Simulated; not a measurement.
{"formula": "BaNi2F6", "space_group": "P-31m", "property": "relaxed structure and formation energy", "method": {"name": "r²SCAN+U (U = 2.4 eV on Ni)", "program": "dft", "known_error": "On oxides and halides with a U in our tests, it missed measured formation enthalpies by 0.03 eV per atom and volumes by 1% on average. Its competing phases and elements may have used any of our builds. Put on one zero, their energies agreed within 0.13 meV per atom in nine of ten, but about one magnetic run in fifty ended in another state."}, "notes": ["A learned potential took the relaxation's first steps, and DFT finished it. No distortion of lower symmetry was looked for, except any that an order of spins or orbitals brings, so the crystal may be unstable against one.", "The hull is built from a list of measured and predicted phases of these elements, in the same method. Most of those were relaxed by a learned potential and then loosely by DFT, which in a few left the potential's cell as it was.", "The energies of the metals with a U, and of O₂, F₂ and Cl₂, each have a shift that is fitted to measured formation enthalpies.", "In our tests on fluorides of Cr and Co, the method favoured the metal's higher valence by about 0.2 eV per metal atom, which bears on the energy above the hull.", "The formation energy is relative to bcc Ba, Ni's fitted energy and F₂'s fitted energy.", "Our list of phases has no other structure of this formula, so none was compared.", "In our tests on five chlorides and bromides, the gap in r²SCAN with a U was up to 1.5 eV too narrow. We have tested no fluoride, whose gap may be several eV too narrow.", "r²SCAN+U can choose the wrong magnetic order, or give one to a crystal that really has none."], "caution": "Some of these results are doubtful; see the notes after them.", "values": {"formation_energy_eV_per_atom": -2.933, "energy_above_hull_meV_per_atom": 28, "band_gap_eV": 5.08, "gap_is_direct": false, "least_direct_gap_eV": 5.1, "density_g_per_cm3": 4.48, "volume_Å3_per_atom": 15.19, "magnetic_order": "ferromagnetic", "kind_of_order_is_decided_in_this_method": false, "net_moment_μB_per_formula_unit": 4.0, "dimensions_of_bonding": 3, "is_polar": false, "nearest_neighbours_Å": {"Ni–F": 2.01, "Ba–F": 2.6}, "neighbours": {"Ba": "6 F at 2.60 Å [BaF₆ octahedron, angles 83 to 97°]", "Ni": "6 F at 2.01 Å [NiF₆ octahedron, angles 81 to 96°]", "F": "2 Ni at 2.01 Å (99° apart) and 1 Ba at 2.60 Å"}, "shortest_distances_of_other_pairs_Å": {"Ni–Ni": 3.06}, "lowest_mixture_of_other_formulas": [{"formula": "Ba2Ni3F10", "space_group": "C2/m", "share_of_atoms": 0.625, "formation_energy_eV_per_atom": -3.089, "structure_is_from": "the Materials Project"}, {"formula": "Ba2Ni7F18", "space_group": "P-1", "share_of_atoms": 0.375, "formation_energy_eV_per_atom": -2.748, "structure_is_from": "the Materials Project"}], "energy_above_that_mixture_meV_per_atom": 28}, "structure": {"cell": {"a": 5.306, "c": 5.609}, "sites": [["Ba", "1a", 0, 0, 0], ["Ni", "2d", "1/3", "2/3", 0.5], ["F", "6k", 0.3744, 0, 0.2998]], "relaxed_in": "r²SCAN+U (U = 2.4 eV on Ni)", "before_relaxation": {"source": "a calculated one from the Alexandria database", "space_group": "P-31m", "cell": {"a": 5.379, "c": 5.613}, "sites": [["Ba", "1a", 0, 0, 0], ["Ni", "2d", "1/3", "2/3", 0.5], ["F", "6k", 0.3759, 0, 0.2984]]}}, "notes_on_the_results": {"notes": ["The lowest orders that were compared lie within 1 meV per magnetic atom of each other, so in this method the crystal would order only below about 10 K, if at all, unless other pairs of spins couple more strongly.", "Through its 6 F, Ba shares corners with 12 Ni. Through its 6 F, Ni shares edges with 3 Ni, and corners with 6 Ba.", "The relaxed crystal is itself among the listed phases, one from Alexandria.", "The magnetic order is undecided, since the lowest states are too close to rank with confidence.", "The gap depends on the order: in r²SCAN+U and on the same k-points, another state, with opposed spins and no net moment, has a gap that is 0.09 eV wider.", "Occupations of the d shells' natural orbitals, out of 1 for each spin, with U = 2.4 eV on Ni: Ni, majority 1.00 × 5 and minority 1.00 × 3, 0.10 × 2.", "The band gap is indirect, from a point near k = (0.33, 0.33, 0.37) to L. Both edges of the gap belong to the minority spin. The least direct gap within one spin lies at a point near k = (0.33, 0.33, 0.37). Here k is in the reciprocal axes of the conventional cell."]}, "run_times": {"relaxation_and_ground_state": ["The learned potential PET-OMat, first guess at the structure, which DFT may not use (9 atoms): 7 s on 4 vCPUs (AMD EPYC).", "r²SCAN+U single point, 14 runs: from 6 s (9 atoms, 81 k-points, light settings) to 20 s (9 atoms, 392 k-points, spin-polarised) on 4 vCPUs (AMD EPYC), summing to 2.9 min.", "r²SCAN+U single point (18 atoms, 196 k-points, spin-polarised): 12 s on 16 vCPUs (AMD EPYC).", "r²SCAN+U relaxation (9 atoms, 81 k-points, spin-polarised, 6 steps): 15 s on 4 vCPUs (AMD EPYC).", "r²SCAN+U single point with band energies, 2 runs (9 atoms, 392 k-points, spin-polarised): 10 s (bands at 42 k-points) and 11 s (bands at 68 k-points) on 16 vCPUs (AMD EPYC).", "r²SCAN+U single point with band energies (9 atoms, 392 k-points, bands at 19 k-points, spin-polarised): 24 s on 4 vCPUs (AMD EPYC).", "Together these used 23 vCPU-minutes."]}}